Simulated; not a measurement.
{"formula": "LaYbSn", "space_group": "I4/mmm", "property": "Bader charges", "method": {"name": "r²SCAN, with Bader's analysis of the density", "program": "our DFT code", "known_error": "In our tests on over 100 crystals, our DFT code's and VASP's mean charges of an element differed by 0.01 e in the median, and by about 0.3 e at most, in perchlorates, where our DFT code's match a calculation with all the electrons."}, "notes": ["A Bader charge is not an oxidation state: in a salt it's usually smaller, and in an alloy it also counts how the atoms share the space.", "Our own script averages the atoms' charges, and gives any maximum of the density on a bond between two like atoms of a non-metal or metalloid to those atoms.", "Electrons between the atoms, as in an electride, count as an atom's unless the density has a maximum there.", "The values leave out spin–orbit coupling.", "The remaining notes are on the crystal's structure and ground state.", "r²SCAN binds trivalent Yb too weakly, by about 0.6 eV for each Yb atom beyond its usual error, and divalent YbCl₂ by 0.4, in our tests against measurement. It also puts Yb's filled 4f levels too high, which narrows the gap of a compound of divalent Yb or closes it."], "caution": "The crystal's structure or ground state is in some doubt; see the notes after the results.", "values": {"mean_charges_e": {"La": 1.33, "Yb": 0.77, "Sn": -2.09}, "mean_basin_volumes_Å3": {"La": 27.8, "Yb": 23.3, "Sn": 45.8}}, "structure": {"cell": {"a": 4.749, "c": 17.184}, "sites": [["La", "4e", 0, 0, 0.172], ["Yb", "4c", 0, 0.5, 0], ["Sn", "4e", 0, 0, 0.366]], "relaxed_in": "r²SCAN", "starting_structure": "a guess, made by putting other elements into another crystal's structure, and relaxing or resizing it with learned potentials"}, "ground_state": {"method": "r²SCAN", "program": "our DFT code", "energy_above_hull_meV_per_atom": 0, "magnetic_order": "none"}, "notes_on_the_results": {"notes": ["The remaining notes are on the crystal's structure and ground state.", "Spin–orbit coupling takes the ground state's density of states at the Fermi level from 0.38 to 1.26 per eV per atom. So large a change may come from a sharp peak, and is then unreliable."]}, "run_times": {"this_property": ["Our DFT code, r²SCAN single point with Bader charges (6 atoms, 512 k-points): 61 s on 4 vCPUs (Intel Xeon)."]}}